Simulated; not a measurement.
{"formula": "CdSe2", "space_group": "Pa-3", "property": "refractive index and optical absorption", "method": {"name": "r²SCAN+rVV10 by independent particles, moved to HSE06's gap, without excitons, local fields, phonons or spin–orbit coupling", "program": "dft", "known_error": "In our tests on 54 crystals with direct gaps over 1.2 eV, it missed the refractive index measured below the gap by 3% on average, while Abbe numbers were about a quarter too high, and absorption near the edge was often only half the measured."}, "notes": ["The onsets share the error of HSE06's gap. In our tests on 150 semiconductors to which it gave 1 to 4 eV, HSE06 missed the measured gap by 0.3 eV on average, and was up to about 1 eV too narrow in ionic ones.", "Coordinates of k are in the reciprocal axes of the conventional cell."], "caution": "Some of these results are doubtful; see the notes after them.", "structure": {"cell": {"a": 6.639}, "sites": [["Cd", "4a", 0, 0, 0], ["Se", "8c", 0.397, 0.397, 0.397]], "relaxed_in": "r²SCAN+rVV10", "starting_structure": "a calculated one from the Materials Project"}, "values": {"refractive_index_at_long_wavelengths": 2.9, "electronic_permittivity": 8.4, "refractive_index_at_589_nm": 3.71, "abbe_number": null, "onset_of_direct_absorption_at_1_per_μm_eV": 1.75, "onset_above_band_gap_eV": 0.25, "onset_of_direct_absorption_at_10_per_μm_eV": 2.06, "direct_absorption_at_589_nm_per_μm": 14, "efficiency_of_an_ideal_solar_cell_0.5_μm_thick_by_direct_absorption_percent": 23.0}, "ground_state": {"method": "r²SCAN+rVV10", "program": "dft", "energy_above_hull_meV_per_atom": 18, "magnetic_order": "none"}, "notes_on_the_results": {"notes": ["Every transition is moved up by 0.49 eV, which makes the least direct gap 1.71 eV, as in HSE06. The band gap in HSE06 is 1.50 eV, and without phonons nothing is absorbed between the two.", "The transition across r²SCAN+rVV10's least direct gap, at a point near k = (0.27, 0, 0), is weak: its Kane energy 2|p|²/m is 0.02 eV, as a mean over polarisations. The first transition at that point whose mean Kane energy is 1 eV or more lies 0.76 eV higher.", "Up to 9 eV, the mean ε₂, smoothed, has peaks of 5.4 at 2.3 eV, 15 at 5.2 eV and 11 at 6.9 eV.", "Light of 589 nm lies above the direct gap, so the index there is the real part of a complex one, which we haven't tested and which can change fast with the wavelength. The index doesn't rise from 656 nm to 486, where it is 3.41 and 3.09, so it has no Abbe number.", "Sunlight (AM1.5G) offers 29.1 mA/cm² above the band gap of 1.50 eV, of which a film 500 nm thick on a mirror, with no reflection at its front, absorbs 21.0 by direct transitions. With only the radiative loss of a perfect absorber with that gap, a film's efficiency would be 23.0%.", "The remaining notes are on the crystal's structure and ground state.", "At its size, the gap in r²SCAN+rVV10 is typically 20 to 40% too narrow, by our tests, and can be under half the real one."]}, "run_times": {"this_property": ["HSE06 single point with band energies (12 atoms, 54 k-points, bands at 3 k-points): 22 s on 16 vCPUs (AMD EPYC).", "r²SCAN+rVV10 single point with independent-particle optics, 2 runs (12 atoms, 54 k-points): 23 s (1 k-point for the optics, 19 empty bands) and 4.4 min (54 empty bands) on 4 vCPUs (AMD EPYC).", "Together these used 25 vCPU-minutes."]}}